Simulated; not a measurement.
{"formula": "Pt2GeSi", "space_group": "Pmc2_1", "property": "electric field gradients and quadrupole couplings", "method": {"name": "r²SCAN", "program": "dft", "known_error": "These runs use's own PAW data, which differ from the ground state's."}, "notes": ["The gradients are for atoms at rest. Vzz is the tensor's principal value of largest size. A coupling is the size of eQVzz/h, for the isotope's tabulated quadrupole moment Q (Stone, IAEA, INDC(NDS)-0833, 2021). A site's number counts its element's sites in the structure's order.", "Spin–orbit coupling is left out, which can move the gradients at and beside Pt. In our tests it moved some heavy elements' by next to nothing, and Bi's in Bi₂Se₃ by over half."], "caution": "Some of these results are doubtful; see the notes after them.", "values": {"sites": {"Pt1": {"Vzz_1e21_V_per_m2": 5.82, "asymmetry": 0.31, "Vzz_axis": "along a"}, "Pt2": {"Vzz_1e21_V_per_m2": -5.56, "asymmetry": 0.59, "Vzz_axis": "towards a neighbouring Si"}, "Ge": {"Vzz_1e21_V_per_m2": -6.86, "asymmetry": 0.92, "isotope": "73Ge", "quadrupole_coupling_size_MHz": 32.5, "highest_NQR_line_MHz": 5.03}, "Si": {"Vzz_1e21_V_per_m2": 4.02, "asymmetry": 0.89}}}, "structure": {"cell": {"a": 3.667, "b": 6.05, "c": 5.69}, "sites": [["Pt", "2a", 0, 0.0465, 0], ["Pt", "2b", 0.5, 0.4323, 0.0168], ["Ge", "2a", 0, 0.3386, 0.6912], ["Si", "2b", 0.5, 0.1653, 0.3251]], "relaxed_in": "r²SCAN", "starting_structure": "a calculated one from the Open Quantum Materials Database"}, "ground_state": {"method": "r²SCAN", "program": "dft", "energy_above_hull_meV_per_atom": 27, "magnetic_order": "none"}, "notes_on_the_results": {"notes": ["By Löwdin's projections in the DFT code, Pt1's d orbitals hold 8.95 electrons, and dxy + dx²−y² − (dxz + dyz)/2 − dz² is 0.00, with z along the axis of Vzz; Pt2's d orbitals hold 8.96 electrons, and dxy + dx²−y² − (dxz + dyz)/2 − dz² is +0.04, with z along the axis of Vzz. These counts move charge from anions to cations, so they compare only between sites with like neighbours, and to about 0.03 electron. A positive imbalance makes Vzz more positive, but uneven p orbitals, which aren't counted, often outweigh it.", "The gradient at Pt1 and Pt2 is what is left of large parts that cancel.", "At Ge and Si, a coarser mesh of k-points may change the gradient by up to a quarter, or by 0.04 × 10²¹ V/m² where it is small.", "We haven't compared a gradient at Pt1 and Pt2 with measurement, so the known error doesn't cover it.", "Where the asymmetry is near 1, Vzz's sign and axis say little.", "The remaining notes are on the crystal's structure and ground state.", "Another structure of this formula, one from OQMD in space group P2_1/m, lies 18 meV per atom below the crystal."]}, "run_times": {"this_property": ["r²SCAN single point with electric field gradients (8 atoms, 3,168 k-points): 2.1 min on 4 vCPUs (Intel Xeon).", "r²SCAN single point with electric field gradients on a coarser k-mesh as a check (8 atoms, 1,456 k-points): 76 s on 4 vCPUs (Intel Xeon).", "r²SCAN single point (8 atoms, 672 k-points): 1.7 min on 4 vCPUs (Intel Xeon).", "Together these used 20 vCPU-minutes."]}}